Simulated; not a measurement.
{"formula": "PtAu2Sn2Ge2", "space_group": "C2/m", "property": "band gap", "method": {"name": "HSE06, without phonons or spin–orbit coupling", "program": "dft", "known_error": "In our tests HSE06 closed several narrow gaps, of up to 0.3 eV, and an optical one of 0.75 eV. A zero can also be false where the real crystal has a lower symmetry."}, "values": {"band_gap_eV": 0.0, "band_gap_with_spin_orbit_eV": null}, "structure": {"cell": {"a": 12.508, "b": 4.14, "c": 6.473, "beta": 120.15}, "sites": [["Pt", "2a", 0, 0, 0], ["Au", "4i", 0.2787, 0, 0.3301], ["Sn", "4i", 0.3662, 0, 0.0158], ["Ge", "4i", 0.0869, 0, 0.4451]], "relaxed_in": "r²SCAN", "starting_structure": "a calculated one from the Alexandria database"}, "ground_state": {"method": "r²SCAN", "program": "dft", "energy_above_hull_meV_per_atom": 58, "band_gap_eV": 0.0, "band_gap_with_spin_orbit_eV": 0.0, "magnetic_order": "none"}, "notes_on_the_results": {"notes": ["HSE06 with spin–orbit coupling wasn't run, since so plain a metal would have no gap with it either."]}, "run_times": {"this_property": ["HSE06 single point with band energies (7 atoms, 135 k-points, bands at 9 k-points): 19 s on 16 vCPUs (AMD EPYC)."]}}